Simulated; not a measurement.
{"formula": "C28H32CdO9", "space_group": "C2", "property": "effective masses", "method": {"name": "r²SCAN+rVV10 without spin–orbit coupling or phonons, as the bare bands' conductivity masses, averaged over each edge's carriers at 300 K", "program": "The DFT code and BoltzTraP2 26.3.1"}, "notes": ["A carrier's mass is the harmonic mean over directions.", "The distance to the next band is the least at one k-point, among the states within 0.1 eV of the edge.", "A density-of-states mass gives the effective density of states at 300 K, and can lie under the conductivity mass where a band isn't parabolic.", "Values are capped at 50 mₑ. A heavier mass is only rough, and the interpolation's noise can make it far too light.", "Coordinates of k are in the reciprocal axes of the conventional cell.", "The remaining notes are on the crystal's structure and ground state.", "In a crystal of molecules, the gap in r²SCAN+rVV10 was typically 35 to 45% narrower than by G₀W₀ in our tests."], "caution": "The crystal's structure or ground state is in some doubt; see the notes after the results.", "structure": {"cell": {"a": 29.626, "b": 5.624, "c": 7.594, "beta": 94.71}, "sites": [["Cd", "2a", 0, -0.023, 0], ["H", "4c", 0.0195, 0.9108, 0.4385], ["H", "4c", 0.0316, 0.7087, 0.7273], ["H", "4c", 0.0401, 0.3502, 0.5498], ["H", "4c", 0.0473, 0.5716, 0.9084], ["H", "4c", 0.064, 0.6048, 0.3067], ["H", "4c", 0.0926, 0.4905, 0.6121], ["H", "4c", 0.0909, 0.1863, 0.5519], ["H", "4c", 0.1066, 0.1409, 0.8703], ["H", "4c", 0.1155, 0.7945, 0.1545], ["H", "4c", 0.152, 0.3176, 0.8009], ["H", "4c", 0.1538, 0.1354, 0.4112], ["H", "4c", 0.1591, 0.1561, 0.0021], ["H", "4c", 0.1867, 0.5895, 0.6246], ["H", "4c", 0.1949, 0.8617, 0.0909], ["H", "4c", 0.2263, 0.2449, 0.8851], ["H", "4c", 0.2336, 0.0032, 0.423], ["C", "4c", 0.056, 0.2622, 0.2016], ["C", "4c", 0.0757, 0.3599, 0.5231], ["C", "4c", 0.0804, 0.4323, 0.3323], ["C", "4c", 0.1292, 0.4609, 0.2892], ["C", "4c", 0.1414, 0.6646, 0.1953], ["C", "4c", 0.1431, 0.1535, 0.8672], ["C", "4c", 0.1621, 0.2949, 0.3398], ["C", "4c", 0.1854, 0.7024, 0.1585], ["C", "4c", 0.2015, 0.9228, 0.7568], ["C", "4c", 0.2134, 0.7112, 0.6711], ["C", "4c", 0.2076, 0.3289, 0.3025], ["C", "4c", 0.2198, 0.5385, 0.2122], ["C", "4c", 0.2344, 0.0827, 0.8174], ["C", "4c", 0.2424, 0.1652, 0.3566], ["O", "2b", 0, 0.8042, 0.5], ["O", "4c", 0.0416, 0.0646, 0.2564], ["O", "4c", 0.0497, 0.3176, 0.0405], ["O", "4c", 0.0424, 0.7277, 0.8515], ["O", "4c", 0.1565, 0.9495, 0.7731]], "relaxed_in": "r²SCAN+rVV10", "starting_structure": "a measured one from the Crystallography Open Database"}, "values": {"electron_mass_mₑ": 3.7, "electron_masses_by_direction_mₑ": {"along b": 1.6, "along c": 6.0, "normal to the bc plane": "over 50"}, "electron_density_of_states_mass_mₑ": 3.9, "effective_density_of_conduction_states_at_300_K_per_cm3": 1.9e+20, "conduction_bottom_at": "Γ", "distance_to_the_next_conduction_band_eV": 0.15, "hole_mass_mₑ": "over 50", "hole_masses_by_direction_mₑ": {"along b": 32, "at 2° from c": "over 50", "at 2° from the normal to the bc plane": "over 50"}, "hole_density_of_states_mass_mₑ": 22, "effective_density_of_valence_states_at_300_K_per_cm3": 2.5e+21, "valence_top_at": "near k = (1, 0.3, 0)", "distance_to_the_next_valence_band_eV": 0.0}, "ground_state": {"method": "r²SCAN+rVV10", "program": "dft", "energy_above_hull_meV_per_atom": 137, "magnetic_order": "none"}, "notes_on_the_results": {"notes": ["The conduction band comes within 0.02 eV of its bottom at the zone-boundary point k = (1, 0, 0) too.", "Electrons, whose edge lies at Γ: 1.55 mₑ along b, 5.95 along c and 420 normal to the bc plane, with a harmonic mean of 3.69. Their band comes within 0.02 eV of that edge at the zone-boundary point k = (1, 0, 0), where the gap counts as direct. Their density-of-states mass, with all bands and valleys, is 3.88 mₑ. At the edge's own wavevector, the next band lies 0.37 eV higher. Among the states within 0.1 eV of the edge, that vertical distance falls to about 0.15 eV.", "The valence band comes within 0.02 eV of its top at the zone-boundary point k = (1, 0, 0) too.", "Holes, whose edge lies at a point near k = (1, 0.3, 0): 32.0 mₑ along b, 110 at 2° from c and 580 at 2° from the normal to the bc plane, with a harmonic mean of 71. Their band comes within 0.02 eV of that edge at the zone-boundary point k = (1, 0, 0), where the gap counts as direct. Their density-of-states mass, with all bands and valleys, is 21.8 mₑ. At the edge's own wavevector, the next band lies 0.05 eV lower. Among the states within 0.1 eV of the edge, that vertical distance falls to zero.", "The remaining notes are on the crystal's structure and ground state.", "The crystal's relaxation moved far from the starting structure.", "Its volume ends 7% smaller and its cell's c ends 7% shorter than in the measured structure from which it began. The calculation leaves out thermal and zero-point expansion."], "on_the_method": {"known_error": "We have no test on crystals of molecules or on bands as narrow as its electrons' and holes', whose masses depend strongly on the functional, and whose real carriers often hop as small polarons."}}, "run_times": {"this_property": ["r²SCAN+rVV10 single point with band energies, 6 runs (70 atoms, 15 k-points): from 18 s (bands at 1 k-point) to 3.1 min (bands at 320 k-points) on 16 vCPUs, summing to 7.9 min.", "BoltzTraP2, band interpolation and Boltzmann transport (70 atoms, 4 bands, 259 irreducible k-points): 3 s on 4 vCPUs (AMD EPYC).", "Together these used 2.1 vCPU-hours."]}}